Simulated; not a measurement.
{"reaction": "[VOCl(OH)(H₂O)₃]⁺ + e⁻ ⇌ [VOCl(OH)(H₂O)₂] + H₂O", "what": "Reduction of V(V) with 1 × chloride, at a net charge of +1, to V(IV), with no proton", "ligand": {"name": "chloride", "as_a_neutral_molecule": "HCl", "SMILES_without_its_movable_protons,_and_with_its_donors_numbered": "[Cl-:1]"}, "about": "An equilibrium in water at 25 °C and infinite dilution, of the sort that decides what wet etches, cleans and polishes dissolve and keep in solution. A complex here has one central atom, and is given in its lowest form found, with whatever number of bound waters that has. Ions and ligands are crossed to fill series, so many of these species would really precipitate, polymerise or react further, or form too slowly to be seen, and none of that is considered.", "series": ["Reduction of M(V) with 1 × chloride, at a net charge of +1, to M(IV), with no proton", "Reduction of V(V) with 1 × L, at a net charge of +1, to V(IV), with no proton", "Reduction of V(V) with n × chloride, at a net charge of +1, to V(IV), with no proton", "Reduction of V(V) with 1 × chloride, at a net charge of q, to V(IV), with no proton"], "method": {"solvent": "There are two models of the water, both inside a continuum. The fuller one gives each solute 12 explicit outer waters, beyond any that are bound to its centre. The other has no outer waters. The continuum has no hydrogen bonds, and hydrates small or highly charged ions too weakly, so without outer waters a reaction that neutralises charge is often too favourable by many powers of ten.", "structures": "The learned potential OrbMol-v2, with a cheap continuum and corrections from DFT, searched the number of bound waters, the donors, the protons' places, the shape and the conformation. The lowest forms were then relaxed in B3LYP-D4 by PySCF, in C-PCM water with SMD's radii, with def2-SVP on H to F, def2-TZVP on heavier atoms (less the main groups' f functions), and diffuse functions on N, chalcogens and halogens. They were ranked by their free energy in ωB97M-V, the main method, less 8 kJ/mol for each bound water, which is our estimate of its gain from outer waters. The lowest was given outer waters, as were any close second and any likely form with one or two more bound waters, which may last only among outer ones. The lowest of those was then taken, by that method and the potential's vibrations, or by DFT's own where those were in doubt. It's used in every method. The model with no outer waters uses the form from which that cluster was begun, which needn't be its own lowest. Except under its clusters, a species is described below as it is with no outer waters.", "outer_waters": "The learned potential searched about 250 arrangements of the outer waters on that form, and B3LYP-D4 relaxed the whole of the likeliest cluster in which the solute keeps its protons and ligands. Its vibrations are from one-sided differences of DFT's forces, less the potential's estimate of their anharmonic error. A solute X has the chemical potential of X(H₂O)₁₂, less that of (H₂O)₁₂ at a twelfth of the liquid's concentration. One minimum so stands for the liquid's many arrangements. Bound waters may come off as it relaxes, which leaves more than 12 outer ones, and those further ones are subtracted at water's own chemical potential. The solute's conformation isn't searched again among the waters, so it may keep an inner hydrogen bond that they would really open. A free ligand, or an ion with only water's ligands, usually has the mean of two or three independent searches. Any CCSD(T) value with outer waters is ωB97M-V's, plus what CCSD(T) changes in the reaction without them, in which each proton is for this counted as H₃O⁺ less H₂O. There is none if a species has another form among the waters.", "free_energies": "All methods share the terms for nuclear motion: a rigid rotor with B3LYP-D4's unscaled harmonic vibrations, from differences of its forces, with Grimme's free-rotor entropy for modes under about 100 cm⁻¹. Small imaginary wavenumbers, which waters' nearly free turns often give, count as real. The terms include the spin's multiplicity and the symmetry number, which for a complex and its clusters is that of its donors on the nearest ideal polyhedron, halved if it's chiral and its ligand isn't. A linear complex has the whole molecule's, if that is larger. Other forms, conformers and orbital degeneracy aren't counted. Solutes are at 1 mol/L, and water is the pure liquid.", "stand_ins": "So it searched again, with a closed-shell element standing in for the centre, for the outer waters of [VOCl(OH)(H₂O)₃]⁺. DFT relaxed both results with the real element, and the second was taken if it was clearly lower or a new form.", "energies": "Final energies are single points by PySCF, in the def2-TZVPD basis with density fitting, in SMD's continuum of water at 25 °C, with SMD18's radii for Br and I and at least 2 Å for each metal. Elements past Kr have def2's scalar-relativistic core potentials, and there is no other relativity, no spin–orbit coupling and no counterpoise correction. The second continuum is C-PCM, with 1.2 times the van der Waals radii (1.32 Å for H, and at least 2.4 Å for metals) and no surface tensions. The values in a vacuum are on the same structures. There most ions with two or more negative charges don't bind their last electrons, which only the basis holds in. Open shells are unrestricted. Several fillings of the centre's open shell were tried where its levels lie close.", "water": "With outer waters, a water molecule's chemical potential is the step from (H₂O)₁₂ to (H₂O)₁₃, by the means of about 16 searches of each. Without them, it's that of one molecule in the continuum, at 55.34 mol/L.", "protons": "With outer waters, the proton's chemical potential is calculated, as the step from (H₂O)₁₂ to H⁺(H₂O)₁₂. Without them it isn't calculated: its hydration free energy is −1112.5 kJ/mol, which Tissandier and colleagues derived from measurements (as given by Kelly, Cramer and Truhlar, J. Phys. Chem. B 111, 408).", "electrons": "The electron is at the standard hydrogen electrode, with H₂ gas at 1 bar calculated in the same method.", "properties": "Charges, spins and Wiberg's bond orders are of ωB97M-V's orbitals in SMD, in intrinsic atomic orbitals that are built on the free atoms' Hartree–Fock orbitals. The frontier levels are that calculation's too, where the lowest empty one is often a diffuse state, and the dipole is about the centre of mass.", "tests": "Of 464 species that were searched again with twice the starts, 13 came out over 14 kJ/mol lower with outer waters, which is 2.5 powers of ten in a constant, and 13 as much higher. The largest fall was 25 kJ/mol. Of 925 searches of outer waters on ions that had several, 1 ended over 25 kJ/mol above their middle one, or the lower of two. Such a stray is left out, but wouldn't be noticed in a complex with a ligand, which nearly always has only one. In 189 reactions with no outer waters, ωB97M-V/def2-QZVPPD was 2.9 kJ/mol from the main method on average (4.2% of their free energies' mean size). In 189 reactions with no outer waters, ωB97M-V by Psi4 was 0.9 kJ/mol from the main method on average (1.3% of their free energies' mean size).", "runs": "The runs below include those on rival forms, whose warnings needn't apply to the forms that are used."}, "results": [{"model": "with 12 outer waters", "equation": "[VOCl(OH)(H₂O)₃]⁺ + e⁻ ⇌ [VOCl(OH)(H₂O)₂] + H₂O", "known_error": "Against 76 potentials that were measured, or follow from measured constants, ωB97M-V's values with 12 outer waters were 0.20 V off on average (34% of their mean size), with a mean error of +0.12. The other methods' average misses were: PBE0-D3(BJ) 0.19, r²SCAN-D4 0.31, CCSD(T) 0.08 (on 12). Between like-charged cases that differ only in the ion or the ligand, the 104 changes were off by 35% of their measured mean size, and 96% of the 83 of 0.2 V or more had the right sign. Within one oxidation state, the 46 changes were off by 14% of their measured mean size, and 100% of the 35 of 0.2 V or more had the right sign. The check of ωB97M-V, whose marks were 0.3 V, 50% and 85%, was passed. For the 4 with this case's charges, the mean error was +0.19. For the 6 with this ligand, the mean error was +0.02, with a standard deviation of 0.19. Too few have this ion to give an error for those.", "scatter": "Independent searches of one solute's outer waters scatter by about 6 kJ/mol, which here is a standard deviation of about 0.08 in the value.", "standard potential against the hydrogen electrode, in V": {"ωB97M-V": 1.41, "PBE0-D3(BJ)": 1.42, "r²SCAN-D4": 0.76}, "agreement": "The 3 methods agree in sign, and span 0.66, or 47% of ωB97M-V's value. They share the structures and the model of the water, whose errors aren't in that spread."}, {"model": "with no outer waters", "equation": "[VOCl(OH)(H₂O)₃]⁺ + e⁻ ⇌ [VOCl(OH)(H₂O)₂] + H₂O", "known_error": "Against 76 potentials that were measured, or follow from measured constants, ωB97M-V's values with no outer waters were 0.47 V off on average (83% of their mean size), with a mean error of +0.43. The other methods' average misses were: PBE0-D3(BJ) 0.36, r²SCAN-D4 0.27, LC-ωPBE-D3(BJ) 0.44, CCSD(T) 0.29 (on 12). Between like-charged cases that differ only in the ion or the ligand, the 104 changes were off by 29% of their measured mean size, and 99% of the 83 of 0.2 V or more had the right sign. Within one oxidation state, the 46 changes were off by 18% of their measured mean size, and 100% of the 35 of 0.2 V or more had the right sign. The check of ωB97M-V, whose marks were 0.3 V, 50% and 85%, was missed. For the 4 with this case's charges, the mean error was +0.48. For the 6 with this ligand, the mean error was +0.51, with a standard deviation of 0.38. Too few have this ion to give an error for those.", "standard potential against the hydrogen electrode, in V": {"ωB97M-V": 1.66, "PBE0-D3(BJ)": 1.39, "r²SCAN-D4": 0.83, "LC-ωPBE-D3(BJ)": 1.54}, "agreement": "The 4 methods agree in sign, and span 0.83, or 50% of ωB97M-V's value. They share the structures and the model of the water, whose errors aren't in that spread.", "in_another_continuum": {"ωB97M-V in C-PCM": 1.78}}], "free_energy's_parts_kJ_per_mol, with H₂ as the reductant": {"ωB97M-V energy in a vacuum": 772.4, "ωB97M-V SMD solvation": 234.2, "the protons' cited hydration": -1112.5, "B3LYP-D4 nuclear motion, with spin and symmetry": -53.8, "total with no outer waters": -159.7, "ωB97M-V change to the model with outer waters": 23.7, "total with 12 outer waters": -136.0}, "species": [{"species": "[VOCl(OH)(H₂O)₃]⁺", "spin": "singlet", "coordination_number": 6, "shape": "distorted octahedral", "opposite_each_other": ["Cl and H₂O", "H₂O and O", "H₂O and OH"], "bonds_to_the_centre": [{"donor": "Cl", "B3LYP-D4_lengths_Å": [2.244], "ωB97M-V_bond_orders": [0.79]}, {"donor": "O", "B3LYP-D4_lengths_Å": [1.562], "ωB97M-V_bond_orders": [2.19]}, {"donor": "OH", "B3LYP-D4_lengths_Å": [1.76], "ωB97M-V_bond_orders": [1.13]}, {"donor": "H₂O", "B3LYP-D4_lengths_Å": [2.076, 2.108, 2.287], "ωB97M-V_bond_orders": [0.33, 0.3, 0.16]}], "ωB97M-V_charges_e": {"V": 1.4, "Cl": -0.41, "H₂O, on average": 0.18, "O": -0.33, "OH": -0.21}, "most_positive_proton": {"on": "O", "ωB97M-V_charge_e": 0.454, "B3LYP-D4_bond_length_Å": 0.973}, "ωB97M-V_levels_eV": {"highest filled": -11.065, "lowest empty": -1.722}, "ωB97M-V_dipole_D": 15.4, "ωB97M-V_SMD_solvation_energy_kJ_per_mol": -389.7, "B3LYP-D4_zero_point_energy_kJ_per_mol": 246.7, "symmetry_number": 0.5, "searched": {"relaxations by the learned potential": 264, "constitutions ranked by DFT": 12, "forms that DFT began to relax": 6}, "other_forms": [{"form": "[VOCl(OH)(H₂O)₂]⁺", "spin": "singlet", "shape": "square pyramidal", "donors": {"Cl": 1, "H₂O": 2, "O": 1, "OH": 1}, "free_energy_above_it_with_no_outer_waters_kJ_per_mol": {"ωB97M-V": 19.6, "PBE0-D3(BJ)": 15.0, "r²SCAN-D4": 21.5, "LC-ωPBE-D3(BJ)": 14.9}}], "B3LYP-D4_harmonic_wavenumbers_cm⁻¹": "96 124 138 159 174 185 216 221 246 258 260 282 318 326 367 370 392 459 511 521 594 694 711 750 779 1082 1554 1585 1595 3696 3714 3721 3745 3794 3795 3823", "B3LYP-D4_atoms_Å": "V 0.000 0.000 0.000; Cl 1.814 0.097 1.317; O -0.889 -1.287 1.364; O 0.392 -1.167 -0.962; O -0.889 1.400 1.574; O 0.291 1.397 -1.030; O -2.014 0.113 -0.613; H -1.459 -0.881 2.041; H -1.346 -2.077 1.027; H -1.624 1.968 1.287; H -0.276 1.982 2.053; H 0.048 2.273 -0.672; H -2.256 0.930 -1.082; H -2.703 -0.036 0.058", "its_clusters_with_outer_waters": [{"hydrogen_bonds_given_to_the_outer_waters": 6, "hydrogen_bonds_taken_from_them": 3, "ωB97M-V_charge_on_them_e": 0.52, "B3LYP-D4_bonds_to_the_centre_Å": {"Cl": [2.37], "O": [1.57], "OH": [1.743], "H₂O": [1.971, 2.025, 2.356]}, "ωB97M-V_chemical_potential_less_that_with_no_outer_waters_kJ_per_mol": -33.0}], "the_first_cluster's_B3LYP-D4_atoms_Å": "V 0.000 0.000 0.000; Cl 2.348 0.030 0.318; O -0.170 -0.894 1.748; O -0.097 -1.341 -0.811; O 0.155 1.833 1.472; O 0.037 1.191 -1.271; O -1.970 0.391 0.258; H -0.291 -0.477 2.649; H -0.121 -1.914 1.822; H -0.675 2.190 1.891; H 0.796 1.727 2.191; H 0.157 2.182 -1.075; H -2.234 1.323 -0.019; H -2.344 0.249 1.172; O -2.620 2.900 -0.253; H -1.879 3.330 -0.712; H -2.494 3.132 0.697; O 0.534 3.665 -0.614; H 1.500 3.603 -0.809; H 0.470 3.366 0.316; O -0.720 -4.138 4.414; H -0.346 -3.380 4.926; H -1.682 -4.058 4.508; O -1.995 4.608 4.566; H -1.084 4.904 4.722; H -2.265 4.204 5.406; O 0.084 -3.430 1.896; H 1.067 -3.434 1.914; H -0.206 -3.732 2.794; O -2.131 2.879 2.431; H -2.099 3.477 3.216; H -2.634 2.080 2.693; O -3.003 0.270 2.737; H -3.805 -0.224 2.961; H -2.315 0.017 3.395; O 0.495 -1.973 5.598; H 0.554 -1.924 6.564; H 1.433 -2.024 5.265; O 2.985 -2.147 4.577; H 2.951 -2.374 3.617; H 3.462 -1.304 4.620; O -0.685 -0.018 4.177; H -0.270 -0.685 4.787; H -0.359 0.851 4.455; O 2.793 -2.823 1.897; H 2.746 -2.009 1.358; H 3.522 -3.340 1.521; O 3.164 2.983 -1.094; H 3.852 3.417 -0.565; H 3.068 2.098 -0.695"}, {"species": "[VOCl(OH)(H₂O)₂]", "spin": "doublet", "spins_tried": ["doublet"], "ωB97M-V_⟨S²⟩": 0.763, "coordination_number": 5, "shape": "distorted trigonal bipyramidal", "opposite_each_other": ["H₂O and H₂O"], "bonds_to_the_centre": [{"donor": "Cl", "B3LYP-D4_lengths_Å": [2.334], "ωB97M-V_bond_orders": [0.55]}, {"donor": "O", "B3LYP-D4_lengths_Å": [1.595], "ωB97M-V_bond_orders": [1.98]}, {"donor": "OH", "B3LYP-D4_lengths_Å": [1.863], "ωB97M-V_bond_orders": [0.7]}, {"donor": "H₂O", "B3LYP-D4_lengths_Å": [2.075, 2.085], "ωB97M-V_bond_orders": [0.32, 0.31]}], "ωB97M-V_charges_e": {"V": 1.35, "Cl": -0.62, "O": -0.59, "H₂O, on average": 0.19, "OH": -0.52}, "ωB97M-V_spin_on_the_centre": 1.11, "most_positive_proton": {"on": "O", "ωB97M-V_charge_e": 0.445, "B3LYP-D4_bond_length_Å": 0.973}, "ωB97M-V_levels_eV": {"highest filled": -9.644, "lowest empty": 0.502}, "ωB97M-V_dipole_D": 4.68, "ωB97M-V_SMD_solvation_energy_kJ_per_mol": -124.7, "B3LYP-D4_zero_point_energy_kJ_per_mol": 177.6, "symmetry_number": 1, "searched": {"relaxations by the learned potential": 132, "constitutions ranked by DFT": 7, "forms that DFT began to relax": 7}, "other_forms": [{"form": "[VOCl(OH)(H₂O)₃]", "spin": "doublet", "shape": "octahedral", "donors": {"Cl": 1, "H₂O": 3, "O": 1, "OH": 1}, "free_energy_above_it_with_no_outer_waters_kJ_per_mol": {"ωB97M-V": 11.7, "PBE0-D3(BJ)": 17.4, "r²SCAN-D4": 13.0, "LC-ωPBE-D3(BJ)": 15.5}}], "B3LYP-D4_harmonic_wavenumbers_cm⁻¹": "82 146 160 178 200 202 226 239 268 293 322 355 382 417 464 597 641 682 805 1016 1568 1601 3725 3731 3787 3800 3807", "B3LYP-D4_atoms_Å": "V 0.000 0.000 0.000; Cl -1.813 -0.374 -1.421; O 1.100 0.955 -0.649; O 0.732 -1.850 -0.623; O 0.426 -0.649 1.693; O -1.215 1.393 0.944; H 0.255 -0.073 2.454; H 0.208 -2.371 -1.254; H -0.805 1.942 1.634; H 1.001 -2.456 0.090; H -1.728 1.995 0.379", "forms_compared_with_outer_waters": {"about": "Each is from its own search, and as DFT left it. Their free energies are by ωB97M-V and the learned potential's vibrations, and are unsure by about 10 kJ/mol. ", "forms": [{"form": "[VOCl(OH)(H₂O)₂]", "spin": "doublet", "shape": "square pyramidal", "donors": {"Cl": 1, "O": 1, "H₂O": 2, "OH": 1}, "free_energy_kJ_per_mol": 0}, {"form": "[VOCl(OH)(H₂O)₃]", "spin": "doublet", "shape": "octahedral", "donors": {"Cl": 1, "H₂O": 3, "O": 1, "OH": 1}, "free_energy_kJ_per_mol": 14}]}, "its_clusters_with_outer_waters": [{"hydrogen_bonds_given_to_the_outer_waters": 5, "hydrogen_bonds_taken_from_them": 3, "ωB97M-V_charge_on_them_e": 0.18, "B3LYP-D4_bonds_to_the_centre_Å": {"Cl": [2.39], "O": [1.593], "OH": [1.92], "H₂O": [1.999, 2.01]}, "ωB97M-V_chemical_potential_less_that_with_no_outer_waters_kJ_per_mol": -25.4}], "the_first_cluster's_B3LYP-D4_atoms_Å": "V 0.000 0.000 0.000; Cl -1.520 -0.426 -1.794; O 1.377 0.462 -0.653; O 0.112 -1.991 0.149; O 0.175 -0.044 1.911; O -1.033 1.700 0.288; H -0.030 0.794 2.361; H -0.222 -2.662 -0.518; H -1.227 2.016 1.218; H 0.571 -2.486 0.888; H -1.750 2.031 -0.329; O -0.777 -3.902 -1.436; H -0.854 -3.608 -2.356; H -1.712 -4.036 -1.130; O 1.367 -3.372 2.035; H 0.738 -3.800 2.636; H 1.770 -2.634 2.560; O -3.356 0.638 3.666; H -4.061 0.602 2.981; H -2.852 -0.195 3.519; O -1.849 -1.540 2.823; H -1.545 -2.361 3.236; H -1.030 -1.057 2.519; O -3.443 -1.595 0.591; H -2.836 -1.627 1.374; H -2.913 -1.190 -0.124; O -3.332 -4.138 -0.496; H -3.442 -3.268 -0.042; H -3.421 -4.803 0.204; O -5.254 2.553 -0.046; H -5.244 1.755 0.540; H -5.313 3.309 0.557; O -1.395 2.289 2.820; H -1.539 3.206 3.097; H -2.167 1.762 3.167; O -2.180 5.069 -2.356; H -2.472 4.184 -2.036; H -2.825 5.308 -3.037; O -2.906 2.581 -1.354; H -2.951 1.862 -2.007; H -3.787 2.573 -0.885; O 2.318 -1.084 3.126; H 2.203 -0.956 4.080; H 1.534 -0.632 2.703; O -5.145 0.323 1.528; H -6.004 -0.078 1.730; H -4.597 -0.401 1.127"}], "run_times": ["a search by a learned potential (OrbMol-v2, with a cheap continuum), with single points by B3LYP-D4 in C-PCM water in PySCF, 2 runs (3 to 17 atoms): 18 to 173 s each on 8 vCPUs (AMD EPYC).", "relaxation of the likeliest forms by B3LYP-D4 in C-PCM water, in PySCF, 2 runs (14 atoms): 309 to 920 s each on 8 vCPUs (AMD EPYC, Intel Xeon).", "a search by a learned potential (OrbMol-v2, with a cheap continuum), with single points and forces by B3LYP-D4 in C-PCM water in PySCF, 2 runs (14 to 17 atoms): 210 to 287 s each on 8 vCPUs (Intel Xeon).", "relaxation of the likeliest forms by B3LYP-D4 in C-PCM water, in PySCF (3 atoms): 17 s on 4 vCPUs (AMD EPYC).", "vibrations by B3LYP-D4 in C-PCM water, in PySCF, 3 runs (2 to 11 atoms): 5 to 270 s each on 4 vCPUs (AMD EPYC, Intel Xeon).", "def2-TZVPD single points in PySCF, in four functionals in SMD water, and in ωB97M-V also in C-PCM and a vacuum, 10 runs (2 to 14 atoms): 5 to 471 s each on 4 vCPUs (AMD EPYC, Intel Xeon).", "vibrations by B3LYP-D4 in C-PCM water, in PySCF, 3 runs (11 to 14 atoms): 154 to 260 s each on 16 vCPUs (AMD EPYC, Intel Xeon).", "a search for forms with more bound waters by a learned potential (OrbMol-v2, with a cheap continuum), with single points by B3LYP-D4 in C-PCM water in PySCF (17 atoms): 46 s on 8 vCPUs (AMD EPYC).", "a search of outer waters by a learned potential (OrbMol-v2, with a cheap continuum), 3 runs (47 to 50 atoms): 595 to 1,070 s each on 32 vCPUs (AMD EPYC).", "relaxation with outer waters by B3LYP-D4 in C-PCM water, in PySCF, 4 runs (47 to 50 atoms): 938 to 1,620 s each on 16 vCPUs (AMD EPYC, Intel Xeon).", "a search of outer waters by a learned potential (OrbMol-v2, with a cheap continuum), with a closed-shell stand-in for the centre (50 atoms): 1,335 s on 32 vCPUs (AMD EPYC).", "vibrations with outer waters by B3LYP-D4 in C-PCM water, in PySCF, 4 runs (47 to 50 atoms): 1,456 to 2,132 s each on 32 vCPUs (AMD EPYC).", "def2-TZVPD single points in PySCF, in three functionals in SMD water, 3 runs (47 to 50 atoms): 978 to 1,291 s each on 16 vCPUs (AMD EPYC).", "relaxation by B3LYP-D4 in C-PCM water, in PySCF (2 atoms): 17 s on 4 vCPUs (AMD EPYC)."]}